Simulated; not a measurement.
{"formula": "LaNbO4", "space_group": "I4_1/amd", "property": "electric field gradients and quadrupole couplings", "method": {"name": "r²SCAN", "program": "dft", "known_error": "In our tests on 74 crystals, 83 quadrupole couplings of various elements lay typically 10% from the measured ones, and within 25% four times in five, though small ones can be far off."}, "notes": ["The gradients are for atoms at rest. Vzz is the tensor's principal value of largest size. A coupling is the size of eQVzz/h, for the isotope's tabulated quadrupole moment Q (Stone, IAEA, INDC(NDS)-0833, 2021).", "The remaining notes are on the crystal's structure and ground state.", "In a wide-gap oxide of Ti, V, Nb, Ta, Mo or W, the gap in r²SCAN is typically 0 to 15% below the measured edge of absorption, by our tests."], "caution": "The crystal's structure or ground state is in some doubt; see the notes after the results.", "values": {"sites": {"La": {"Vzz_1e21_V_per_m2": 8.74, "asymmetry": 0.0, "isotope": "139La", "quadrupole_coupling_size_MHz": 43.5, "highest_NQR_line_MHz": 9.33}, "Nb": {"Vzz_1e21_V_per_m2": -12.1, "asymmetry": 0.0, "Vzz_axis": "along c", "isotope": "93Nb", "quadrupole_coupling_size_MHz": 93.7, "highest_NQR_line_MHz": 15.6}, "O": {"Vzz_1e21_V_per_m2": 0.95, "asymmetry": 0.34, "isotope": "17O", "quadrupole_coupling_size_MHz": 0.586, "highest_NQR_line_MHz": 0.172}}}, "measured": ["Measured on LaNbO4 (C2/c): field gradient asymmetry 0.44 (for La, by nuclear magnetic resonance, on a powder).", "Measured on LaNbO4 (C2/c): quadrupole coupling 36 MHz (for La, for ¹³⁹La, by nuclear magnetic resonance, on a powder)."], "structure": {"origin_choice": 2, "cell": {"a": 7.589, "c": 6.881}, "sites": [["La", "4a", 0, 0.75, 0.125], ["Nb", "4b", 0, 0.25, 0.375], ["O", "16h", 0, 0.0657, 0.1996]], "relaxed_in": "r²SCAN", "starting_structure": "a calculated one from the Alexandria database"}, "ground_state": {"method": "r²SCAN", "program": "dft", "energy_above_hull_meV_per_atom": 77, "magnetic_order": "none"}, "notes_on_the_results": {"notes": ["By Löwdin's projections, Nb's d orbitals hold 3.19 electrons, and dxy + dx²−y² − (dxz + dyz)/2 − dz² is −0.06, with z along the axis of Vzz. These counts move charge from anions to cations, so they compare only between sites with like neighbours, and to about 0.03 electron. A positive imbalance makes Vzz more positive, but uneven p orbitals, which aren't counted, often outweigh it.", "The remaining notes are on the crystal's structure and ground state.", "The crystal lies 77 meV per atom above another structure of this formula, a measured one (COD 1525401) in space group C2/c."]}, "run_times": {"this_property": ["r²SCAN single point with electric field gradients (12 atoms, 192 k-points): 8 s on 4 vCPUs (AMD EPYC).", "r²SCAN single point (12 atoms, 192 k-points): 9 s on 4 vCPUs (AMD EPYC).", "Together these used 68 vCPU-seconds."]}}